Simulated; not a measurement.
{"formula": "NaNiCo2F8", "space_group": "Cmmm", "property": "refractive index and optical absorption", "method": {"name": "r²SCAN+U by independent particles, moved to HSE06's gap, without excitons, local fields, phonons or spin–orbit coupling", "program": "dft", "known_error": "Our tests don't cover a spectrum that fails its checks."}, "notes": ["HSE06 can hold up moments and open a false gap in a compound that is really a metal, as many with one d electron or a mixed valence are.", "Coordinates of k are in the reciprocal axes of the conventional cell.", "The remaining notes are on the crystal's structure and ground state.", "In our tests on five chlorides and bromides, the gap in r²SCAN with a U was up to 1.5 eV too narrow. We have tested no fluoride, whose gap may be several eV too narrow.", "r²SCAN+U can choose the wrong magnetic order, or give one to a crystal that really has none."], "caution": "Some of these results are doubtful; see the notes after them.", "values": {"refractive_index_at_589_nm": null, "onset_of_direct_absorption_at_1_per_μm_eV": null}, "structure": {"cell": {"a": 6.574, "b": 6.752, "c": 6.318}, "sites": [["Na", "2a", 0, 0, 0], ["Ni", "2d", 0, 0, 0.5], ["Co", "4l", 0, 0.5, 0.251], ["F", "4i", 0, 0.3224, 0], ["F", "4j", 0, 0.3045, 0.5], ["F", "8o", 0.2098, 0, 0.2728]], "relaxed_in": "r²SCAN+U (U = 2.4 eV on Ni and 2.3 eV on Co)", "starting_structure": "a calculated one from the Alexandria database"}, "ground_state": {"method": "r²SCAN+U", "program": "dft", "energy_above_hull_meV_per_atom": 28, "magnetic_order": "ferrimagnetic"}, "notes_on_the_results": {"notes": ["The unshifted direct gap is under 0.15 eV. The dipoles grow as one over that gap, and a shift doesn't shrink them, so the absorption near the edge can be far too high. So none of the figures in these notes is given as a value.", "Optical spectrum by independent particles, in the DFT code with r²SCAN+U, without excitons, local fields, phonons or spin–orbit coupling. Every transition is moved up by 0.45 eV, which makes the least direct gap 0.55 eV, as in HSE06. That is also its band gap, to within 0.02 eV.", "The transition across r²SCAN+U's least direct gap, at the zone-boundary point k = (0, 1, 0), is forbidden or nearly so: its Kane energy 2|p|²/m is under 0.01 eV. No transition at that point up to 3.0 eV higher has a mean Kane energy of 1 eV. But absorption is strong just above that gap, from transitions at other k-points, so this one doesn't describe the edge, which is given no Kane energy.", "Averaged over polarisations, absorption reaches 1 per μm (10⁴ cm⁻¹) at 0.55 eV, which is 0.02 eV above the band gap of 0.53 eV, and 10 per μm at 0.58 eV. At 589 nm (2.10 eV) it is 0.48 per μm.", "The polarisations' onsets lie close together: their spread, from where one reaches 1 per μm to where all do, is 0.07 eV.", "Up to 8 eV, the mean ε₂, smoothed by 0.1 eV, has 6 peaks, of which the lowest in energy and the most prominent are 15 at 0.6 eV, 0.47 at 2.4 eV, 1.1 at 5.2 eV and 0.95 at 6.6 eV.", "With the ions held, the mean permittivity is 6.49 in the static limit, for a long-wave index of 2.55 and a birefringence of 2.122. At 589 nm the mean refractive index is 1.57 (1.86 along a, 1.58 along b and 1.19 along c), with a birefringence of 0.667. That photon's energy lies above the direct gap, so the index there is the real part of a complex one, and can change fast with the wavelength. The mean index rises by 0.0109 from 656 to 486 nm, for an Abbe number of 52.5, which doesn't count, since the crystal absorbs at or near those wavelengths.", "Sunlight (AM1.5G) offers 65.9 mA/cm² above the band gap of 0.53 eV, of which a film 500 nm thick on a mirror, with no reflection at its front, absorbs 28.8. With only the radiative loss of a perfect absorber with that gap, the film's efficiency would be 6.5%.", "The shift exceeds the gap that it corrects, so the strength of the absorption near the edge is uncertain. In a magnet one shift for all transitions is crude, and those within an ion's own shell, which colour many such crystals, are missing."]}, "run_times": {"this_property": ["HSE06 single point with band energies, 3 runs (12 atoms, 64 k-points, spin-polarised): from 35 s to 50 s (both of those: bands at 6 k-points) on 16 vCPUs (Intel Xeon), summing to 2.2 min.", "PBEsol+U single point, 2 runs (12 atoms, 3×3×3 k-mesh, spin-polarised): 8 to 10 s each on 4 vCPUs (Intel Xeon).", "PBEsol+U search for the lowest filling of the orbitals (12 atoms, 3×3×3 k-mesh, spin-polarised, light settings): 46 s on 4 vCPUs (Intel Xeon).", "r²SCAN+U single point with independent-particle optics (12 atoms, 640 k-points, 320-point k-mesh for the optics, 109 bands, k·p interpolation between the k-points, spin-polarised): 59 s on 16 vCPUs (Intel Xeon).", "r²SCAN+U single point with independent-particle optics (12 atoms, 640 k-points, 1 k-point for the optics, 30 empty bands, spin-polarised): 90 s on 16 vCPUs (Intel Xeon).", "Together these used 80 vCPU-minutes."]}}